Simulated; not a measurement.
{"formula": "InGa3N4", "space_group": "P-43m", "property": "doping limits", "method": {"name": "r²SCAN supercells of the charged native defects, at one k-point, corrected for their size, and set against HSE06's band edges", "program": "VASP 6.6.1, with our DFT code for the band edges and the permittivity, and pydefect 0.10.1 for the correction", "known_error": "Where two crystals' limits differed by 0.75 eV or more, the one with the lower value had reached the higher measured carrier density in 26 of 26 p-type pairs, mostly against three oxides, and 36 of 47 n-type ones, and in wide gaps the limits can be too hopeful by 0.7 eV or more."}, "notes": ["The limits are from vacancies of In, Ga and N; interstitial In, Ga and N; the antisites N on Ga, N on In, Ga on N, In on N, Ga on In and In on Ga. Net charges are in brackets, with any spin. With its electrons paired, each is taken at its usual charges, or, if it has none, at growing charges of both signs, up to one that is too great for it, and beyond 4 only as far as its ions' full charges lead. Unpaired electrons are tried where one of those states has a level for them. A listed state needn't be the defect's stable one anywhere in the gap, and at a high charge may include carriers that the host traps beside it. The supercell has 72 atoms, and its images lie 10.3 Å apart. There, at one mean-value k-point, away from Γ, VASP relaxed 105 defect structures with PBEsol, and then, with r²SCAN, each defect's best at each charge that it held. A relaxation stops, often at its first step in the second functional, once it is predicted to gain under 4 meV more in the first or 8 meV in the second, and that gain is counted. One that runs out of steps may have up to 50 meV left. The size correction (after Kumagai and Oba) uses a static permittivity of 11.0.", "A limit is the Fermi level at which the first of these native defects costs nothing, and says nothing of whether a dopant dissolves or is shallow.", "The remaining notes are on the crystal's structure and ground state.", "The gap in r²SCAN is typically 20 to 30% too narrow, by our tests."], "caution": "Some of these results are doubtful; see the notes after them.", "structure": {"cell": {"a": 4.623}, "sites": [["In", "1a", 0, 0, 0], ["Ga", "3c", 0, 0.5, 0.5], ["N", "4e", 0.2645, 0.2645, 0.2645]], "relaxed_in": "r²SCAN", "starting_structure": "a calculated one from the Alexandria database"}, "values": {"host_band_gap_eV": 2.14, "p_type_limit_above_valence_band_eV": 0.05, "n_type_limit_below_conduction_band_eV": -1.72, "growth_for_these_limits": "the one that needs the least gas"}, "ground_state": {"method": "r²SCAN", "program": "our DFT code", "energy_above_hull_meV_per_atom": 55, "magnetic_order": "none"}, "notes_on_the_results": {"notes": ["Aligned by the mean electrostatic potential, HSE06's valence-band top lies 0.53 eV below r²SCAN's, and its conduction-band bottom 0.24 eV above r²SCAN's, whose gap is 1.37 eV with the supercell's settings. The chemical potentials are bounded by the crystal's competing phases, calculated in our DFT code with r²SCAN at 0 K, and by N₂ at 1000 K and 1 bar, with free energies from CODATA and the NIST-JANAF tables. Any lower form of its own formula is ignored. These energies put the crystal 55 meV per atom above its competing phases of other formulas, so it is taken as level with them, which narrows the chemical potentials' range or fixes them. No growth is in equilibrium with so unstable a crystal. Its own atoms' chemical potentials are on average 0.06 eV higher than those that are used, and one element's may be many times that, which could shift a limit either way.", "p-type limit: 0.05 eV, counted from the valence-band top into the gap. With the Fermi level there, the N vacancy (3+) costs nothing. By HSE06's edges that is too near the edge to tell whether p-type doping is hindered. This is with chemical potentials, counted from the elements at 0 K, of 0.00 eV for In, −1.11 eV for Ga and −0.20 eV for N, in equilibrium with elemental In, solid GaN from the Materials Project and solid InN from the Materials Project. By these energies the crystal can't form from N₂ at 1000 K and 1 bar (−1.03 eV for N), so the growth that needs the least of that gas is taken, whether or not it is the best. For p-type doping it is usually the worst.", "In that growth, with the Fermi level at the valence-band top, the formation energies, in the order in which the donors would pin it, are −0.15 eV for the N vacancy (3+), 0.00 eV for the N vacancy (2+, spin 1/2), 0.25 eV for interstitial Ga (3+), 0.62 eV for In on N (4+), 0.64 eV for Ga on N (4+), 0.29 eV for the N vacancy (+), 1.82 eV for In on N (3+, spin 1/2), 1.83 eV for Ga on N (3+, spin 1/2), 1.95 eV for interstitial N (3+), 2.93 eV for interstitial In (3+), 1.99 eV for interstitial N (2+, spin 1/2), 4.12 eV for N on Ga (3+, spin 1/2), 3.20 eV for In on N (2+, spin 1), 3.23 eV for Ga on N (2+, spin 1), 4.66 eV for N on In (2+), 5.05 eV for interstitial In (2+, spin 1/2), 5.18 eV for N on Ga (2+), 2.72 eV for interstitial N (+, spin 1), 4.85 eV for Ga on N (+, spin 1/2), 4.98 eV for In on N (+, spin 1/2), 6.87 eV for N on Ga (+, spin 1/2) and 8.04 eV for interstitial In (+). Around the N vacancy (3+), its 3 nearest Ga (at first 1.97 Å away) move about 0.45 Å outwards, and its nearest In (at first 2.12 Å away) moves about 0.2 Å outwards.", "n-type limit: −1.72 eV, counted from the conduction-band bottom into the gap, and so inside the band. Only with the Fermi level there would the Ga vacancy (3−) cost nothing. This is in the same growth.", "In that growth, with the Fermi level at the conduction-band bottom, the formation energies, in the order in which the acceptors would pin it, are 5.17 eV for the Ga vacancy (3−), 5.41 eV for the In vacancy (3−), 6.74 eV for the N vacancy (3−), 5.09 eV for the Ga vacancy (2−, spin 1/2), 5.12 eV for the N vacancy (2−, spin 1/2), 5.21 eV for the In vacancy (2−, spin 1/2), 8.77 eV for interstitial N (3−), 7.60 eV for N on Ga (2−), 3.85 eV for the N vacancy (−, spin 1), 7.93 eV for Ga on N (2−), 8.02 eV for interstitial N (2−, spin 1/2), 8.54 eV for N on In (2−), 9.25 eV for In on N (2−), 4.65 eV for interstitial N (−), 6.43 eV for N on Ga (−, spin 1/2), 6.86 eV for Ga on N (−, spin 1/2) and 7.30 eV for N on In (−, spin 1/2). Where a defect costs more at a greater charge, by these energies it never takes that charge with the Fermi level in the gap. Around the Ga vacancy (3−), its 4 nearest N (at first 1.97 Å away) move about 0.2 Å outwards.", "N on Ga (4+), N on In (4+), N on In (3+), Ga on N (6+), Ga on N (5+), In on N (6+) and In on N (5+) are left out, since each doesn't hold that charge here, and takes electrons from the valence band or from distant atoms. Interstitial Ga (+), N on Ga (4−), N on Ga (3−), N on In (4−), N on In (3−), Ga on N (4−), Ga on N (3−), Ga on In (2−), Ga on In (−), In on N (4−), In on N (−), In on N (3−), In on Ga (2−) and In on Ga (−) are left out, since each doesn't hold that charge here, and gives electrons to the conduction band or to distant atoms. Whether a defect holds a charge was tested only in PBEsol or r²SCAN, so a state that is left out might be held with the Fermi level between r²SCAN's band edge and HSE06's. Both limits lie beyond r²SCAN's own band edges, so such a state could pin the Fermi level sooner. A hole or an electron in a wide orbital that is made of a band's own states is taken to move with that band's edge from r²SCAN to HSE06. The formation energies above include that change, which is 0.48 eV for interstitial In (+), 0.24 eV for interstitial In (2+, spin 1/2), 0.48 eV for the N vacancy (3−), 0.24 eV for the N vacancy (−, spin 1) and 0.48 eV for the N vacancy (2−, spin 1/2). Far inside a band, a charge state that wasn't calculated can form first. So may one that the defect doesn't hold at the band's edge. Such a limit can therefore be too hopeful, by up to about 1 eV."]}, "run_times": {"this_property": ["Our DFT code, r²SCAN single point (8 atoms, 5×5×5 k-mesh): 5 s on 4 vCPUs (Intel Xeon Platinum 8375C).", "Our DFT code, HSE06 single point (8 atoms, 128 k-points): 11 s on 16 vCPUs (AMD EPYC).", "Our DFT code, r²SCAN single point with band energies (8 atoms, 256 k-points, bands at 4 k-points): 3 s on 4 vCPUs (Intel Xeon 6975P-C).", "Our DFT code, r²SCAN DFPT Γ-point phonons, permittivity and Born charges with their ground state (8 atoms, 256 k-points, further k-points of its own for the field's response): 55 s on 4 vCPUs (Intel Xeon 6975P-C).", "pydefect, finite-size charge corrections, 148 runs: 2 to 3 s each on 4 vCPUs, summing to 5.0 min.", "Its runs, timed or not, include those on the perfect crystal, and any on an element, but not those behind its hull of competing phases."]}}